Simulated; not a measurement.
{"material": "GaN with Sc on 8.33% of the cation sites, as a (0001) film at +3% biaxial strain", "wanted": "its permittivity, stiffness and piezoelectric constants", "series": ["GaN with 4 Sc on cation sites, in a cell of 48 formula units, as a film: the strain changes", "GaN with 4 X on cation sites, in a cell of 48 formula units, as a film at +3% strain: the element X changes", "GaN with n Sc on cation sites, in a cell of 48 formula units, as a film at +3% strain: the number n changes"], "method": "Plane-wave PAW DFT in our DFT code, at 0 K, in a neutral periodic cell of 48 formula units, Ga44Sc4N48, with a smooth cutoff centred at 570 eV (510 in HSE06). Structures were searched with the learned potential PET-MAD, and relaxed on the forces of r²SCAN+rVV10. The cations are in one fixed quasi-random arrangement. The film is a bulk cell with no surfaces, whose plane is held at this strain from the same composition's stress-free wurtzite phase (positive is tensile). Its height is free. Values in r²SCAN, PBEsol and LDA are each relaxed again in that functional, on its own lattice. Gaps are between the last filled and the first empty level on four k-points that include Γ, after a search for lower electronic states, and HSE06's are on the r²SCAN+rVV10 structures. Optical permittivities and Born charges are by perturbation theory, on k-points that our DFT code refines. The ions' harmonic response, the stiffness and the Berry phases are by finite differences on a shifted 2×2×2 k-mesh.", "definitions": "Permittivities are relative and at fixed strain, stiffnesses are at fixed field, and piezoelectric constants are the proper ones. All are those of one domain, with no part from moving walls, hopping defects or a change of phase. Axis 3 is c, from a cation to the anion that it bonds along c, and the tensors are averaged about it. d33f = e33/C33 and e31f = e31 − e33·C13/C33 are a clamped film's, kt² = e33²/(e33² + ε₀·ε33·C33), and the sound speed is the longitudinal one at open circuit. Stiffnesses are the slopes of the stress in the strained state, and C13 is that of σ3. The effective polar frequency is that at which one vibration with all the Born charges' strength would give the ions' part of the permittivity. The shifts are means along axis 3, for a field or a strain along it, and linearity is tested only there. Coordinations are Hoppe's effective ones.", "known_errors": ["Mean errors of r²SCAN+rVV10 against measurements at room temperature, with marks that were set beforehand: undoped wurtzites' stiffness, 5% on 15 values (mark 10%); undoped wurtzites' piezoelectric constants, 17% on 6 values (mark 20%); undoped wurtzites' static permittivity, 8% on 5 values (mark 15%); d33 in wurtzite alloys other than AlScN, 57% on 4 values (mark 30%), which misses; their gain in d33, 37% on 6 changes with doping (mark 50%); wurtzites' optical permittivity, 12% on 11 values (mark 10%) and 37% on 5 changes with doping (mark 50%), which misses.", "For GaN alone, the sizes were off by these amounts: static permittivity +0 to +1% (2 values); stiffness −2 to +5% (5 values); optical permittivity +1% (1 value).", "Most alloys' measured values are films' or resonators', and laboratories differ by up to about half, so that error may not all be the method's. Strained films, GaN's piezoelectric constants and hosts other than AlN, GaN and ZnO weren't checked against measurements.", "Against denser k-meshes, in three alloys, the semilocal permittivities, stiffnesses and e33 moved by 0.2% at most, and the shears' e by under 2%.", "In 8 polar cells VASP, along our DFT code's patterns of shifts, differed on average by 12.6% in the ions' part of ε33, 1.2% in e33 and 0.3% in C33.", "In 12 nitride alloys, the standard deviation between two or three quasi-random arrangements was 0 to 8% in e33, 1 to 12% in d33f and 0 to 5% in ε33."], "phases": {"wurtzite": {"static_permittivity_33": {"r²SCAN+rVV10": 11.86, "r²SCAN": 11.9, "PBEsol": 12.62, "LDA": 12.14}, "static_permittivity_11": {"r²SCAN+rVV10": 10.8, "r²SCAN": 10.91, "PBEsol": 11.44, "LDA": 10.99}, "optical_permittivity_33": {"r²SCAN+rVV10": 5.73, "r²SCAN": 5.72, "PBEsol": 6.28, "LDA": 6.07}, "optical_permittivity_11": {"r²SCAN+rVV10": 5.74, "r²SCAN": 5.74, "PBEsol": 6.24, "LDA": 6.05}, "e33_C_per_m2": {"r²SCAN+rVV10": 1.52, "r²SCAN": 1.44, "PBEsol": 1.48, "LDA": 1.56}, "e31_C_per_m2": {"r²SCAN+rVV10": -0.21, "r²SCAN": -0.17, "PBEsol": -0.2, "LDA": -0.24}, "e15_C_per_m2": {"r²SCAN+rVV10": -0.14, "r²SCAN": -0.11, "PBEsol": -0.13, "LDA": -0.16}, "d33f_pm_per_V": {"r²SCAN+rVV10": 5.19, "r²SCAN": 4.94, "PBEsol": 5.35, "LDA": 5.3}, "e31f_C_per_m2": {"r²SCAN+rVV10": -0.71, "r²SCAN": -0.62, "PBEsol": -0.68, "LDA": -0.76}, "thickness_coupling_kt2_percent": {"r²SCAN+rVV10": 7.0, "r²SCAN": 6.3, "PBEsol": 6.6, "LDA": 7.1}, "C33_GPa": {"r²SCAN+rVV10": 292, "r²SCAN": 291, "PBEsol": 277, "LDA": 294}, "C11_GPa": {"r²SCAN+rVV10": 293, "r²SCAN": 290, "PBEsol": 276, "LDA": 295}, "C12_GPa": {"r²SCAN+rVV10": 99, "r²SCAN": 94, "PBEsol": 92, "LDA": 100}, "C13_GPa": {"r²SCAN+rVV10": 95, "r²SCAN": 92, "PBEsol": 90, "LDA": 97}, "C44_GPa": {"r²SCAN+rVV10": 97, "r²SCAN": 97, "PBEsol": 91, "LDA": 95}, "sound_speed_along_c_km_per_s": {"r²SCAN+rVV10": 7.46, "r²SCAN": 7.45, "PBEsol": 7.26, "LDA": 7.41}, "gap_eV": {"r²SCAN+rVV10": 2.12, "r²SCAN": 2.11, "PBEsol": 1.67, "LDA": 1.9, "HSE06": 2.97}, "lattice_constants_A": {"r²SCAN+rVV10": [3.302, 5.092], "r²SCAN": [3.309, 5.105], "PBEsol": [3.306, 5.101], "LDA": [3.275, 5.054]}, "what_explains_them_in_r²SCAN+rVV10": {"c_over_a": 1.542, "mean_u": 0.3869, "least_and_most_buckling_of_a_column_A": [0.5, 0.59], "volume_per_cation_site_A3": 24.03, "density_g_per_cm3": 5.642, "by_element": {"Ga": {"coordination": 4.0, "bond_A": 1.976, "bader_charge_e": 1.65, "born_charge_11_33_e": [2.7, 2.8], "shift_against_N_pm_per_MV_per_cm": 0.26, "shift_against_N_pm_per_percent_of_strain": 1.02}, "Sc": {"coordination": 4.0, "bond_A": 2.096, "bader_charge_e": 1.92, "born_charge_11_33_e": [2.93, 3.41], "shift_against_N_pm_per_MV_per_cm": 0.48, "shift_against_N_pm_per_percent_of_strain": 2.83}, "N": {"coordination": 4.0, "bond_A": 1.983, "bader_charge_e": -1.67, "born_charge_11_33_e": [-2.72, -2.85]}}, "mean_stress_in_the_plane_GPa": 11.0, "effective_polar_frequency_11_33_per_cm": [508, 486], "ions'_part_of_the_permittivity_33": {"linear": 6.13, "between fields of ±1 MV/cm": 6.14}, "with_the_ions_clamped": {"e33_C_per_m2": -0.75, "C33_GPa": 393}, "ions'_part_of_e33_C_per_m2": {"linear": 2.27, "between strains of ±0.5%": 2.27}}}}, "changes": {"from": "GaN with Sc on 8.33% of the cation sites, as a (0001) film at 0% biaxial strain", "the wurtzite phase's static permittivity along c": {"r²SCAN+rVV10": 0.76, "r²SCAN": 0.71, "PBEsol": 0.87, "LDA": 0.85, "methods_agree_on_the_sign": "yes"}, "the wurtzite phase's e33, in C/m²": {"r²SCAN+rVV10": 0.53, "r²SCAN": 0.52, "PBEsol": 0.53, "LDA": 0.54, "methods_agree_on_the_sign": "yes"}, "the wurtzite phase's d33 with its plane clamped, in pm/V": {"r²SCAN+rVV10": 2.39, "r²SCAN": 2.3, "PBEsol": 2.52, "LDA": 2.45, "methods_agree_on_the_sign": "yes"}, "the wurtzite phase's thickness coupling kt², in %": {"r²SCAN+rVV10": 4.3, "r²SCAN": 3.9, "PBEsol": 4.1, "LDA": 4.3, "methods_agree_on_the_sign": "yes"}, "the wurtzite phase's C33, in GPa": {"r²SCAN+rVV10": -61, "r²SCAN": -59, "PBEsol": -58, "LDA": -63, "methods_agree_on_the_sign": "yes"}}, "r²SCAN+rVV10_structure_of_the_wurtzite_phase": {"cell_A": [[9.905, 0.0, 0.0], [0.0, 11.437, 0.0], [0.0, 0.0, 10.184]], "fractional_positions": {"Ga": "0.9999 0.0011 0.0002; 0.1660 0.2502 0.9994; 0.0006 0.1664 0.2511; 0.1610 0.4152 0.2492; 0.9964 0.9996 0.5014; 0.1627 0.2512 0.5014; 0.9999 0.1671 0.7504; 0.1651 0.4182 0.7513; 0.9994 0.5003 0.0004; 0.1656 0.7498 0.9999; 0.0018 0.6671 0.2513; 0.1617 0.9157 0.2492; 0.9959 0.4988 0.5011; 0.1620 0.7522 0.5015; 0.0000 0.6663 0.7501; 0.1654 0.9170 0.7524; 0.3327 0.0002 0.0033; 0.5000 0.2488 0.0011; 0.3314 0.1705 0.2498; 0.5039 0.4112 0.2527; 0.5038 0.2465 0.5004; 0.3323 0.1629 0.7514; 0.3330 0.5003 0.0054; 0.4966 0.7520 0.9983; 0.3305 0.6736 0.2502; 0.5016 0.9181 0.2497; 0.5040 0.7517 0.5023; 0.3303 0.6683 0.7502; 0.5000 0.9170 0.7513; 0.6674 0.9999 0.0004; 0.8339 0.2490 0.0006; 0.6681 0.1650 0.2504; 0.8346 0.4125 0.2506; 0.6711 0.9985 0.5009; 0.8334 0.2491 0.5008; 0.6682 0.1627 0.7509; 0.8367 0.4166 0.7513; 0.6671 0.4958 0.0003; 0.8377 0.7523 0.0000; 0.8365 0.9190 0.2507; 0.6738 0.5007 0.5015; 0.8337 0.7501 0.5013; 0.6702 0.6688 0.7534; 0.8348 0.9169 0.7510", "Sc": "0.3325 0.9999 0.4909; 0.4999 0.4160 0.7423; 0.3295 0.5028 0.4854; 0.6672 0.6667 0.2405", "N": "0.0003 0.0025 0.1916; 0.1651 0.2505 0.1911; 0.9989 0.1651 0.4435; 0.1525 0.4123 0.4397; 0.9999 0.0010 0.6939; 0.1668 0.2504 0.6943; 0.0001 0.1669 0.9423; 0.1668 0.4173 0.9449; 0.9979 0.5007 0.1920; 0.1647 0.7502 0.1913; 0.9987 0.6647 0.4438; 0.1535 0.9135 0.4401; 0.0000 0.4999 0.6936; 0.1644 0.7519 0.6939; 0.0004 0.6661 0.9418; 0.1663 0.9169 0.9451; 0.3315 0.0016 0.1991; 0.5003 0.2470 0.1934; 0.3319 0.1782 0.4408; 0.5118 0.4124 0.4481; 0.3317 0.9975 0.6959; 0.5006 0.2376 0.6919; 0.3327 0.1661 0.9445; 0.4980 0.4160 0.9477; 0.3335 0.5006 0.2028; 0.4903 0.7563 0.1888; 0.3327 0.6817 0.4413; 0.5122 0.9138 0.4411; 0.3236 0.5053 0.6900; 0.5008 0.7498 0.6959; 0.3320 0.6662 0.9434; 0.4996 0.9183 0.9437; 0.6683 0.9997 0.1920; 0.8348 0.2475 0.1928; 0.6692 0.1640 0.4424; 0.8339 0.4146 0.4426; 0.6685 0.9975 0.6935; 0.8330 0.2496 0.6932; 0.6672 0.1662 0.9434; 0.8344 0.4152 0.9431; 0.6680 0.4884 0.1916; 0.8445 0.7561 0.1910; 0.6681 0.6660 0.4455; 0.8341 0.9158 0.4429; 0.6781 0.5055 0.6938; 0.8351 0.7517 0.6943; 0.6674 0.6668 0.9494; 0.8341 0.9177 0.9426"}}, "run_times": ["one phase's search with PET-MAD, and its r²SCAN+rVV10 relaxations in our DFT code (96 atoms): 119 s on 4 vCPUs (AMD EPYC).", "one phase's search with PET-MAD, and its r²SCAN+rVV10 relaxations in our DFT code (96 atoms): 130 s on 8 vCPUs (AMD EPYC).", "one phase's r²SCAN+rVV10 relaxations in our DFT code as a clamped film, with starts and steps from PET-MAD (96 atoms): 127 s on 8 vCPUs (AMD EPYC).", "r²SCAN+rVV10 relaxations and responses to fields and strains, for 1 phase, in our DFT code (96 atoms): 116 s on one H200.", "the phases relaxed again in r²SCAN, in our DFT code, with steps from PET-MAD (96 atoms): 133 s on 8 vCPUs (AMD EPYC).", "r²SCAN relaxations and responses to fields and strains, for 1 phase, in our DFT code (96 atoms): 92 s on one H200.", "the phases relaxed again in PBEsol, in our DFT code, with steps from PET-MAD (96 atoms): 91 s on 8 vCPUs (AMD EPYC).", "PBEsol relaxations and responses to fields and strains, for 1 phase, in our DFT code (96 atoms): 61 s on one H200.", "the phases relaxed again in LDA, in our DFT code, with steps from PET-MAD (96 atoms): 62 s on 8 vCPUs (AMD EPYC).", "LDA relaxations and responses to fields and strains, for 1 phase, in our DFT code (96 atoms): 58 s on one H200.", "HSE06 single points in our DFT code, with a search for lower electronic states (96 atoms): 15 s on one H200."]}